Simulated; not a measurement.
{"formula": "La3Pd4Zn2", "space_group": "C2/m", "property": "Bader charges", "method": {"name": "r²SCAN, with Bader's analysis of the density", "program": "our DFT code", "known_error": "In our tests on over 100 crystals, our DFT code's and VASP's mean charges of an element differed by 0.01 e in the median, and by about 0.3 e at most, in perchlorates, where our DFT code's match a calculation with all the electrons."}, "notes": ["Sites are numbered by element in the order of the structure's list, and are given only where an element's atoms differ by 0.05 e or more.", "A Bader charge is not an oxidation state: in a salt it's usually smaller, and in an alloy it also counts how the atoms share the space.", "Our own script averages the atoms' charges, and gives any maximum of the density on a bond between two like atoms of a non-metal or metalloid to those atoms.", "Electrons between the atoms, as in an electride, count as an atom's unless the density has a maximum there."], "structure": {"cell": {"a": 11.415, "b": 4.324, "c": 8.818, "beta": 113.56}, "sites": [["La", "2a", 0, 0, 0], ["La", "4i", 0.3553, 0, 0.311], ["Pd", "4i", 0.0817, 0, 0.4121], ["Pd", "4i", 0.2911, 0, 0.9312], ["Zn", "4i", 0.3461, 0, 0.6759]], "relaxed_in": "r²SCAN", "starting_structure": "a calculated one from the Alexandria database"}, "values": {"mean_charges_e": {"La": 1.5, "Pd": -1.08, "Zn": -0.09}, "charges_of_unlike_sites_e": {"La1": 1.55, "La2": 1.48}, "mean_basin_volumes_Å3": {"La": 22.1, "Pd": 24.6, "Zn": 17.4}}, "ground_state": {"method": "r²SCAN", "program": "our DFT code", "energy_above_hull_meV_per_atom": 11, "magnetic_order": "none"}, "run_times": {"this_property": ["Our DFT code, r²SCAN single point with Bader charges (9 atoms, 480 k-points): 17 s on 16 vCPUs (AMD EPYC)."]}}